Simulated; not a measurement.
{"subject": "Segregation of B as an interstitial to the coincidence interface of Si-terminated NiSi2(111) with Ti-terminated TiN(111)", "series": ["Guests as interstitials at the coincidence interface of Si-terminated NiSi2(111) with Ti-terminated TiN(111), in which the guest changes", "B as an interstitial at the interfaces of NiSi2 (fluorite), in which the other material or the faces that meet changes"], "method": "Plane-wave PAW r²SCAN, at a cutoff of 510 eV, with no spin–orbit coupling, zero-point energy or entropy. The periodic cell has 189 sites and one guest for every 0.88 nm² of the interface, 10.1 Å from its images. Its size is fixed, and its second interface, whose atoms are held, is 16.0 Å away across the NiSi2. The learned potential PET-MAD proposed forms at the interface from 66 starts. r²SCAN relaxed 6 of those forms, mostly the likeliest to be lowest. The perfect crystal, in a cell of 96 sites, was searched likewise. The potential also started the guest on the host's sites, with that atom pushed into a hole or onto the face, and in further holes. Forms that DFT found lower from those are included. Throughout, the perfect crystal included, the guest is an added atom. It may prefer another sort of site, which isn't compared here. A guest beside a vacancy wasn't tried, and a large one may lie lower there. Nor was it tried on the sites of the TiN or inside that, where it may lie lower. Relaxations ran to 0.015 eV/Å, looser than the program's default, on 4 k-points with a Gaussian smearing of 0.25 eV. Each energy is a single point on 27 k-points, at a smearing of 0.15 eV, with a search for lower electronic states, extrapolated to no smearing. In those the program solves a few k-points and interpolates to the rest, which isn't its default, and the search's trials take a coarser mesh. The other cells' meshes are about as dense. The other methods are such single points on r²SCAN's lowest structures, scaled to their own volume of NiSi2: PBEsol (480 eV, lengths × 1.0007) and RPBE (480 eV, lengths × 1.0174). Neighbours are an element's atoms up to 1.25 times as far as its nearest. A segregation energy is a form's energy less that of the guest's lowest form in the perfect crystal, so a negative one means that the interface binds it. Whether the guest would dissolve or precipitate isn't tested.", "known_errors": "In our tests on 6 cases at interfaces, twice the area moved the lowest segregation energy by 0.04 eV on average (8% of the mean size, and at most 0.11 eV), and the change in the work of separation by 0.07 eV on average (8% of the mean size, and at most 0.18 eV). Harder searches on other potentials found a form over 0.05 eV lower, in the bulk or at the interface, in none of 20 random cases, and on the faces in 4 of 20. None of those tests had a compound wire or SiO2. An added guest in a conducting compound has many forms. ", "lab_check": "Too few measurements could be compared to pass or fail our segregation energies at interfaces. Against the only one, a loosely measured enthalpy at Al's interface with Al₂O₃, r²SCAN bound the guest too weakly, by 57% of the measured size.", "clean_interface": {"method": "r²SCAN", "surface_cells_of_wire_and_partner": [7, 12], "angle_between_their_shortest_lattice_vectors_deg": 10.9, "wire_strain_percent": 0, "partner_principal_strains_percent": [-2.8, -2.8], "wire_thickness_A": 16.0, "partner_thickness_A": 9.5, "wire_atoms_in_a_full_layer": 21, "wire_atoms_added_at_the_interface": 0, "wires_outer_layers": [{"atoms": 21, "spacing_from_the_partners_first_layer_A": 2.79}], "pairs_across_the_interface": {"Ni-N": {"shortest_A": 3.99}, "Ni-Ti": {"shortest_A": 2.99, "within_3.41_A": {"pairs_per_nm2": 13.7, "mean_A": 3.09}}, "Si-N": {"shortest_A": 3.36}, "Si-Ti": {"shortest_A": 2.43, "within_3.25_A": {"pairs_per_nm2": 27.3, "mean_A": 2.75}}}, "a_layer_of_the_wire": "It has 3 planes, over which its values are means. The outermost plane is 2.09 Å from the partner's first layer.", "work_of_separation_J_m2": 3.46, "work_of_adhesion_against_a_perfect_face_J_m2": 3.46, "work_of_parting_one_layer_within_the_wire_J_m2": 2.17, "found_by": "learned potentials' searches over translations and the number of the wire's formula units, with the lowest forms relaxed in r²SCAN. The orientation and termination were chosen, and the interface was kept sharp."}, "in_the_perfect_crystal": [{"form": "interstitial", "r²SCAN": {"nearest_site_of_the_clean_cell_A": 0.77, "guest_to_neighbours_A": {"Ni": [1.9], "Si": [2.05, 2.05, 2.06, 2.06]}, "guest_Voronoi_volume_A3": 10.6, "largest_move_of_the_host_A": 1.13, "guest_Bader_charge_e": -1.67}}, {"form": "interstitial", "r²SCAN": {"nearest_site_of_the_clean_cell_A": 1.32, "guest_to_neighbours_A": {"Ni": [1.89], "Si": [1.92, 1.92, 2.08, 2.09]}, "guest_Voronoi_volume_A3": 10.3, "largest_move_of_the_host_A": 0.58, "guest_Bader_charge_e": -2.0, "above_the_lowest_eV": 0.1}}], "at_the_interface": [{"form": "near a site of Si, whose atom it has pushed into a hole, 0.6 Å from the plane", "such_places_per_nm2": 3.41, "r²SCAN": {"site_without_the_guest": {"neighbours": "3 Ni at a mean 2.36 Å, 2 Ti at a mean 2.62 Å and 3 Si at a mean 2.56 Å", "Voronoi_volume_A3": 14.3}, "guest_to_the_pushed_atom_A": 2.06, "guest_off_that_site_A": 0.77, "guest_to_neighbours_A": {"Si": [2.06, 2.19], "Ni": [2.15, 2.23], "Ti": [2.33, 2.41, 2.44]}, "guest_Voronoi_volume_A3": 10.8, "largest_move_of_the_host_but_for_the_pushed_atom_A": 0.53, "guest_Bader_charge_e": -1.28, "segregation_energy_eV": -3.2}}, {"form": "interstitial, 0.7 Å from the plane", "such_places_per_nm2": 3.41, "r²SCAN": {"nearest_site_of_the_clean_cell_A": 1.38, "guest_to_neighbours_A": {"Si": [2.02, 2.11, 2.42], "Ni": [2.16, 2.24], "Ti": [2.32, 2.32, 2.74]}, "guest_Voronoi_volume_A3": 10.4, "largest_move_of_the_host_A": 0.77, "guest_Bader_charge_e": -1.37, "segregation_energy_eV": -3.15}}, {"form": "interstitial, 0.7 Å from the plane", "such_places_per_nm2": 3.41, "r²SCAN": {"nearest_site_of_the_clean_cell_A": 1.55, "guest_to_neighbours_A": {"Ni": [2.01], "Si": [2.11, 2.23, 2.32], "Ti": [2.22, 2.49, 2.66]}, "guest_Voronoi_volume_A3": 11.0, "largest_move_of_the_host_A": 0.69, "guest_Bader_charge_e": -1.21, "segregation_energy_eV": -3.09}}, {"form": "interstitial, 0.6 Å from the plane", "such_places_per_nm2": 3.41, "r²SCAN": {"nearest_site_of_the_clean_cell_A": 1.61, "guest_to_neighbours_A": {"Ni": [1.99, 2.2], "Si": [2.05, 2.18], "Ti": [2.2, 2.29, 2.72]}, "guest_Voronoi_volume_A3": 10.2, "largest_move_of_the_host_A": 0.56, "guest_Bader_charge_e": -1.27, "segregation_energy_eV": -2.95}}, {"form": "interstitial, 0.4 Å from the plane", "such_places_per_nm2": 1.14, "r²SCAN": {"nearest_site_of_the_clean_cell_A": 1.28, "guest_to_neighbours_A": {"Ni": [1.94], "Si": [2.15, 2.15, 2.15], "Ti": [2.23, 2.23, 2.23]}, "guest_Voronoi_volume_A3": 9.4, "largest_move_of_the_host_A": 0.66, "guest_Bader_charge_e": -1.66, "segregation_energy_eV": -2.73}}, {"form": "interstitial, 0.7 Å from the plane", "such_places_per_nm2": 3.41, "r²SCAN": {"nearest_site_of_the_clean_cell_A": 1.84, "guest_to_neighbours_A": {"Si": [2.03, 2.19, 2.3, 2.33], "Ni": [2.07, 2.46], "Ti": [2.34, 2.35, 2.45]}, "guest_Voronoi_volume_A3": 9.3, "largest_move_of_the_host_A": 0.23, "guest_Bader_charge_e": -1.33, "segregation_energy_eV": -2.57}}], "lowest_form": {"segregation_energy_eV": {"r²SCAN": -3.2, "PBEsol": -3.17, "RPBE": -2.75}, "agreement": "The methods agree on the sign. In r²SCAN, PBEsol and RPBE the interface binds the guest. They span 0.45 eV, or 14% of the largest."}, "cohesion": {"method": "The cell is parted between its two materials by 13 Å of vacuum, with a dipole correction, and relaxed. The change in the work of separation is the guest's energy on the faces less that in its lowest form at the interface (Rice and Wang's measure), so a positive one strengthens it and a negative one embrittles it. This is ideal brittle parting, with no plasticity, and it matters only as far as the guest gathers there. r²SCAN relaxed 4 of the potential's forms on the faces. The two materials stay joined at the cell's second interface.", "lab_check": "This sort missed its lab check, of the sign of a guest's effect on adhesion. With the guest in the lowest form that counted on either face, r²SCAN (in some cases r²SCAN+rVV10) had the right sign in 12 of 13 cases where it lowers a measured adhesion, and in 6 of 11 where it raises one (3 of 11 before we found values on oxides' faces unsound, and stopped counting them). With the guest kept on the wire's face those were 9 of 13 and 9 of 11. Most of the measurements are loose, and a bare face can be far more reactive than a real one.", "doubts": ["Some of these results are doubtful; see the notes after them."], "with_the_guest_on_the_face_of_the_wire": {"form": "added, 0.6 Å beneath the outermost plane of the face of NiSi2, though open to the vacuum, on a site of Si, whose atom it has pushed out", "r²SCAN": {"site_without_the_guest": {"neighbours": "3 Ni at a mean 2.31 Å and 3 Si at a mean 2.61 Å"}, "guest_off_that_site_A": 0.56, "guest_to_neighbours_A": {"Ni": [2.12, 2.13, 2.13], "Si": [2.33, 2.34, 2.35]}, "largest_move_of_the_host_but_for_the_pushed_atom_A": 0.09, "guest_Bader_charge_e": -0.3, "change_in_work_function_eV": 0.13, "segregation_energy_eV": -2.94}, "change_in_work_of_separation_eV_per_guest": {"r²SCAN": 0.26, "PBEsol": 0.46, "RPBE": 0.33}, "at_this_coverage": {"r²SCAN": {"J_m2": 0.05, "percent_of_the_clean_work": 1.4}}, "agreement": "The methods agree on the sign. In r²SCAN, PBEsol and RPBE it raises the work of this parting, which isn't the easiest. They span 0.20 eV, or 43% of the largest."}, "with_the_guest_on_the_face_of_the_other_material": {"form": "added, 1.5 Å beyond the outermost plane of the face of TiN", "r²SCAN": {"guest_to_neighbours_A": {"Si": [1.93], "Ti": [2.22, 2.23, 2.23]}, "largest_move_of_the_host_A": 11.11, "guest_Bader_charge_e": -1.78, "change_in_work_function_eV": 0.17, "segregation_energy_eV": -3.66}, "change_in_work_of_separation_eV_per_guest": {"r²SCAN": -0.46, "PBEsol": -0.05, "RPBE": -0.45}, "at_this_coverage": {"r²SCAN": {"J_m2": -0.08, "percent_of_the_clean_work": -2.4}}, "agreement": "In r²SCAN and RPBE it lowers the work of separation of the interface. In PBEsol the value is within 0.05 eV of zero. They span 0.41 eV, or 89% of the largest."}, "notes_on_the_results": {"doubts": ["In r²SCAN, PBEsol and RPBE, on the faces, the cell without the guest is magnetic, and the guest can change its moments.", "The clean NiSi2 parts more easily within itself, so this isn't where the joint would break, and its own atoms may also gain by staying on the other face.", "In its form on the NiSi2 the guest has replaced a Si atom, which lies on the TiN, and its energy includes that move.", "In the form with the guest on the face of the other material, an atom of the wire has moved by 11 Å, as one has crossed to the other face."]}}, "structure": {"about": "The lowest form at the interface, relaxed in r²SCAN, in Å, from the guest outwards. The interface is normal to z.", "cell": [[9.52, 3.298, 0.0], [-7.616, 6.596, 0.0], [0.0, 0.0, 25.485]], "atoms": "B 0.00 0.00 0.00; Si -2.06 0.03 -0.12; Ni 1.03 1.67 -0.87; Si 0.96 -0.44 -1.92; Ni -0.89 -1.59 -1.28; Ti -1.07 0.96 1.83; Ti -0.23 -1.76 1.62; Ti 1.69 0.40 1.72; Si -1.07 2.50 -0.38; Si 0.99 -2.77 -0.47; Si 2.95 0.46 -0.46; N 0.49 1.48 2.95; N -1.46 -0.71 2.92; N 1.40 -1.26 2.82; Ni 2.80 -1.66 -1.39; Ti 0.76 3.09 1.76; Si -2.96 -0.58 -2.16; Ni -3.10 1.59 -1.33; Ti -3.06 -1.27 1.80; Si 0.86 1.70 -3.32; Si -2.80 -2.61 -0.36; Ti 2.70 -2.32 1.61; Si -0.94 -1.63 -3.55; Ti 0.15 -0.18 4.11; Si 1.01 4.12 -0.43; N -2.39 2.07 2.90; Si 2.79 2.76 -1.93; Si -1.09 -3.79 -1.96; Ni 0.95 -0.51 -4.29; N -0.47 -3.47 2.79; Ti -3.90 1.50 1.64; N 3.34 0.93 2.86; Ti -2.04 3.72 1.77; Ti 3.65 2.53 1.63; Si -2.83 1.67 -3.57; Ti 4.62 -0.14 1.59; Si 2.86 -1.67 -3.62; Ti -0.80 2.61 4.12; Ti -2.74 0.40 4.11; Ti 2.07 2.05 4.09; Ti -1.75 -2.36 4.09; Ti 1.09 -2.91 4.02; Si -5.02 0.65 -0.47; Ti 3.01 -0.71 4.06; Ni 4.74 1.66 -1.16; N -0.46 4.25 2.90; Si 4.75 -0.57 -1.94; N -4.33 -0.13 2.85; Si -0.95 0.56 -5.08; N 2.39 3.68 2.81; Ni -0.94 2.75 -4.36; Si 4.43 -2.86 -0.42; Ni -2.87 -0.60 -4.40; N 4.26 -1.78 2.84; N -1.13 0.93 5.35; N 1.75 0.39 5.35; N -0.17 -1.81 5.36; Si 0.92 -2.74 -5.05; Ni 2.86 2.71 -4.29; Si 2.84 0.54 -5.07; Ni -1.02 -3.86 -4.30; Si -4.85 2.76 -2.14; Si 4.73 1.61 -3.50; N 0.80 3.16 5.34; N -3.04 -1.25 5.37; Ti -3.69 3.16 4.06; N 2.67 -2.35 5.34; Si 0.95 3.82 -5.07; Ni 4.77 -0.55 -4.30; N -5.24 2.60 2.76; Si -2.87 -2.80 -5.12; Ti 4.90 1.50 4.10; Si 0.96 -0.57 -6.61; Ti 0.47 1.50 6.58; Ni 6.53 -1.59 -0.91; N 6.18 0.36 2.89; Ti -1.47 -0.72 6.63; N -2.10 3.71 5.34; N -4.02 1.50 5.34; Ti 1.41 -1.25 6.64; Ti -5.57 0.96 4.03; N 3.64 2.60 5.36; Si -4.76 0.53 -5.10; N 4.58 -0.14 5.36; Ni -4.75 2.74 -4.44; Ni -6.77 1.74 -1.45; Si -0.90 2.71 -6.64; Ti 5.85 -1.25 4.09; Ti -6.82 2.01 1.54; Si -2.82 -0.62 -6.68; Ti -2.42 2.05 6.58; Ti -0.50 -3.44 6.63; Ti 3.32 0.96 6.66; Ni -0.93 0.50 -7.44; Si 4.79 -2.76 -5.09; Si 6.62 -1.75 -3.33; Ti 7.44 -0.73 1.70; Si 2.89 2.68 -6.62; Si -0.94 -3.91 -6.62; Si -6.68 1.66 -3.67; N 0.11 -0.16 7.82; Ti -0.49 4.27 6.58; Ni 0.96 -2.78 -7.36; Ti -4.32 -0.15 6.66; Ni 2.88 0.48 -7.42; Ti 4.24 -1.77 6.62; N -0.82 2.61 7.72; Si 4.80 -0.59 -6.63; N -2.75 0.43 7.85; N 2.03 2.03 7.85; Ni 1.02 3.78 -7.43; N -1.77 -2.33 7.89; Si 0.98 1.58 -8.21; Si -0.90 -1.70 -8.20; N 1.08 -2.89 7.86; Ni -2.81 -2.83 -7.46; N 2.99 -0.70 7.89; Si -4.71 2.71 -6.70; Ni -4.72 0.50 -7.43; Si -2.81 1.62 -8.21; Si 2.88 -1.72 -8.18; Ti -5.26 2.60 6.62; N -6.83 2.06 5.34; Ti -1.14 1.00 8.86; Ti 6.16 0.42 6.66; Ti 1.70 0.35 9.00; N 7.45 -0.68 5.35; N -3.68 3.18 7.82; N 1.11 4.80 7.82; Ti -0.15 -1.77 9.11; Ni 4.82 -2.77 -7.44; Ti 0.73 3.13 8.86; N 4.89 1.51 7.93; Ti -8.40 1.51 4.06; Si 4.80 1.58 -8.14; Ti -3.04 -1.19 9.10; N -5.59 0.96 7.89; Ti -7.13 0.41 6.62; Ti 2.67 -2.37 9.11; Ti -2.05 3.69 8.86; Si -0.88 0.46 -9.77; N 5.87 -1.22 7.85; Ti -4.04 1.56 9.00; Ti -2.03 -3.97 9.00; Ti 3.58 2.59 9.10; Si 1.02 -2.83 -9.70; Si 2.91 0.45 -9.74; Ti 4.62 -0.17 9.10; Si 1.04 3.74 -9.76; Si -2.75 -2.86 -9.77; Si -6.62 1.61 -8.19; Ni -0.84 -1.75 -10.52; Ni 1.01 1.54 -10.56; Si 6.74 -1.73 -8.23; Si -4.68 0.48 -9.75; Ni -2.77 1.59 -10.55; Ni 2.91 -1.78 -10.51; Si -0.82 0.26 11.13; Si 4.86 -2.83 -9.77; Si 1.06 -0.65 -11.36; Si 3.11 0.52 11.12; Si -2.78 -0.65 -11.21; Si 1.08 -2.89 11.16; Ni 4.84 1.55 -10.41; Ti -6.88 2.08 9.11; Si -0.86 2.64 -11.46; Si 1.22 3.78 11.13; Si -2.89 -2.84 11.12; Ni 1.14 -0.70 11.79; Si 2.95 2.65 -11.21; Ni -0.82 2.61 11.59; Si -4.59 0.25 11.12; Si -0.86 -3.95 -11.36; Si 4.85 -0.65 -11.20; Ni -2.72 -0.73 12.05; Si 4.76 -2.81 11.13; Ni -0.84 -3.93 11.79; Ni -6.59 1.59 -10.52; Si -4.67 2.64 -11.36; Si 1.07 1.50 12.54; Ni 6.79 -1.78 -10.57; Ni 3.02 2.63 12.05; Si -0.80 -1.79 12.64; Si -2.72 1.52 12.54; Ni -4.67 2.56 11.79; Ni 4.86 -0.67 12.05; Si 2.98 -1.81 12.64; Si 4.89 1.51 -12.72; Si -6.54 1.53 12.64; Si 6.81 -1.80 12.54"}, "run_times": ["relaxations with the learned potential PET-MAD, which propose the guest's sites, 4 runs (96 to 189 atoms): 181 to 1,069 s each on 16 vCPUs (AMD EPYC).", "r²SCAN relaxation, 26 runs (96 to 190 atoms): 87 to 1,748 s each on 8 vCPUs (AMD EPYC, Intel Xeon).", "r²SCAN single point, with a search for lower electronic states, in the DFT code, 3 runs (96 to 97 atoms): 320 to 442 s each on 8 vCPUs (AMD EPYC).", "PBEsol stresses of the perfect crystal, for its lattice, in the DFT code (3 atoms): 6 s on 16 vCPUs (AMD EPYC).", "PBEsol single point, with a search for lower electronic states, in the DFT code, 2 runs (96 to 97 atoms): 218 to 231 s each on 8 vCPUs (AMD EPYC, Intel Xeon).", "RPBE stresses of the perfect crystal, for its lattice, in the DFT code (3 atoms): 6 s on 16 vCPUs (AMD EPYC).", "RPBE single point, with a search for lower electronic states, in the DFT code, 2 runs (96 to 97 atoms): 277 to 337 s each on 8 vCPUs (AMD EPYC, Intel Xeon).", "r²SCAN single point, with a search for lower electronic states, in the DFT code (189 atoms): 1,089 s on 16 vCPUs (AMD EPYC).", "r²SCAN single point, with a search for lower electronic states, in the DFT code, 5 runs (189 to 190 atoms): 57 to 219 s each on one H200.", "r²SCAN single point, with a search for lower electronic states, in the DFT code, 4 runs (190 atoms): 66 to 82 s each on one H100.", "PBEsol single point, with a search for lower electronic states, in the DFT code, 5 runs (189 to 190 atoms): 25 to 86 s each on one H200.", "RPBE single point, with a search for lower electronic states, in the DFT code, 5 runs (189 to 190 atoms): 28 to 98 s each on one H200.", "r²SCAN relaxation, 6 runs (189 to 190 atoms): 25 to 36 s each on one H200.", "r²SCAN relaxation, 2 runs (189 atoms): 34 to 35 s each on one H100."]}